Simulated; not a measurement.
{"material": "amorphous Ge₁₅Sb₈Te₇₇", "family": "selector and phase-change alloys", "design": {"base": "Te", "second": "Sb", "second_percent": 8, "third": "Ge", "third_percent": 15, "fourth": null, "fourth_percent": 0}, "nominal_atomic_percent": {"Ge": 15.0, "Sb": 8.0, "Te": 77.0}, "method": "One cell of this glass, which learned potentials quenched from the melt and DFT then relaxed. One cell's values scatter about the glass's. The melts were cooled under a load, which was chosen to bring six trial glasses near their measured densities. So fast a quench leaves more disorder than a real glass has, and the composition may really crystallise or unmix. VASP then calculated the cells in r²SCAN+rVV10 at one k-point, without spin. A cell counts as relaxed if no force is over 0.15 eV/Å. A learned potential proposes how the ions follow a strain or a field, and directions in which it slides are pinned. That can leave one cell's modulus a fifth too high. The moduli are Voigt's averages, an upper bound. Neighbours are counted within 0.4 Å of the sum of their covalent radii but not across four-membered rings, and their means are over the atoms. The mean bond length averages each kind of bond's median. The formation energy is from the elements' crystals and molecules, whose runs had their own cutoff and k-meshes, with no correction. The electrons' responses are plain r²SCAN's. The spectrum is of independent electrons on a finer mesh, with the empty bands raised by HSE06's shift. Tauc's line is fitted where α is 100,000 to 400,000 per cm. The index is at 1550 nm, from that spectrum alone. The index leaves out the defects' absorption, below the Tauc gap or under 0.25 eV in r²SCAN. A nearly gapless cell's index can be a fifth from the others'.", "check_against_measurements": {"summary": "Against measurements on chalcogenide films and glasses, this method's mean error, and its root-mean-square error in a change, were: density 3% low and 4% (32 cases, and 1 with no value); Young's modulus 14% low and 20% (32 cases); index 7% high and 11% (18 cases); dielectric constant κ 4% high and 24% (8 cases, and 2 with no value); Tauc gap 22% low and 29% (27 cases). Over amorphous materials of all sorts, they were 1% high and 2% for 50 bond lengths, and 1% high and 13% for 53 coordination numbers. Between like materials the Tauc gap did no better than predicting no change. There were too few cases to judge dielectric constant κ. No formation energy or thermal conductivity was compared.", "properties": {"density": {"bar": "met", "least_change_taken_as_resolved": "10%"}, "Young's modulus": {"bar": "missed, with an error in a change of 20%, against a bar of 13% and 44% for predicting no change", "least_change_taken_as_resolved": "22%"}, "refractive index": {"bar": "missed, with an error in a change of 11%, against a bar of 3.5% and 22% for predicting no change", "least_change_taken_as_resolved": "13%"}, "mean bond length": {"bar": "missed, with an error in a change of 2.7% among films, against a bar of 2% and 22% for predicting no change", "least_change_taken_as_resolved": "4%"}, "mean coordination number": {"bar": "missed, with an error in a change of 13% (15% among films), against a bar of 10% and 69% for predicting no change", "least_change_taken_as_resolved": "17%"}}, "failed": {"Tauc gap, between like materials": "an error in a change of 29%, against a bar of 9% and 24% for predicting no change"}}, "atoms_in_the_cell": {"Ge": 15, "Sb": 8, "Te": 77}, "density_g_per_cm3": 5.738, "youngs_modulus_gpa": 20.636, "mean_coordination": 2.54, "mean_bond_length_angstrom": 2.812, "formation_energy_ev_per_atom": 0.064, "bulk_modulus_gpa": 17.336, "shear_modulus_gpa": 7.927, "failures": [], "structure_from_the_learned_potential": {"cubic_cell_side_angstrom": 14.945, "positions_angstrom": {"Ge": [[8.413, 5.858, 6.526], [7.448, 11.45, 7.631], [11.966, 12.185, 14.09], [3.716, 10.423, 3.267], [6.633, 10.324, 0.774], [11.505, 14.809, 2.106], [6.448, 1.683, 14.402], [12.912, 7.143, 14.379], [0.534, 3.342, 9.172], [1.754, 3.829, 3.494], [13.391, 6.075, 7.077], [1.584, 7.46, 1.724], [10.616, 11.24, 7.113], [10.073, 10.348, 13.821], [2.019, 7.034, 8.119]], "Sb": [[14.82, 0.09, 11.504], [0.486, 10.188, 5.362], [13.159, 6.139, 2.997], [14.885, 14.507, 0.343], [0.87, 12.396, 8.712], [6.194, 5.832, 9.444], [5.83, 4.028, 3.422], [4.185, 1.809, 10.713]], "Te": [[5.258, 12.477, 3.321], [8.667, 1.805, 5.519], [11.481, 10.174, 9.386], [3.968, 12.644, 10.632], [7.517, 9.028, 13.667], [2.865, 1.948, 1.966], [14.09, 8.566, 1.299], [5.013, 6.804, 11.836], [9.705, 14.846, 0.171], [7.3, 5.425, 14.327], [9.719, 0.693, 11.206], [11.757, 3.977, 7.202], [8.706, 9.774, 6.102], [12.315, 11.233, 5.073], [2.319, 4.119, 11.131], [12.059, 14.699, 13.29], [13.129, 1.93, 1.756], [1.433, 11.088, 2.187], [1.228, 12.906, 13.191], [13.945, 11.02, 12.815], [10.954, 4.781, 9.913], [14.504, 5.623, 12.962], [12.474, 3.305, 4.125], [8.542, 11.057, 2.37], [1.031, 2.03, 13.521], [5.486, 8.493, 8.264], [7.373, 10.169, 9.977], [3.389, 4.65, 8.531], [1.133, 12.977, 5.94], [5.82, 14.803, 6.997], [3.206, 9.335, 5.546], [0.516, 4.884, 1.416], [11.333, 8.38, 4.338], [8.026, 1.97, 9.342], [11.144, 5.706, 0.576], [14.671, 6.159, 9.34], [5.466, 11.161, 12.439], [12.883, 0.973, 7.968], [7.104, 0.324, 1.799], [9.729, 11.652, 11.032], [6.751, 3.446, 11.318], [13.181, 14.01, 5.298], [9.002, 6.932, 9.884], [10.186, 9.054, 1.429], [3.735, 0.709, 13.264], [3.15, 8.375, 10.301], [7.759, 14.146, 12.53], [0.149, 6.633, 5.199], [0.983, 8.251, 12.28], [0.051, 9.679, 8.17], [13.122, 3.13, 13.529], [9.217, 13.412, 7.609], [11.864, 8.733, 12.548], [6.126, 14.378, 9.975], [7.413, 6.591, 2.895], [9.624, 5.333, 4.06], [6.719, 3.731, 6.336], [4.949, 8.574, 1.85], [2.842, 8.215, 14.408], [10.403, 14.383, 4.41], [13.16, 2.48, 10.51], [3.558, 5.442, 4.482], [6.356, 7.406, 5.479], [8.891, 3.067, 14.541], [0.443, 2.419, 5.273], [5.082, 3.984, 0.457], [4.622, 1.177, 4.075], [2.893, 1.482, 6.307], [1.966, 13.922, 2.268], [5.129, 12.383, 0.285], [9.747, 6.201, 12.534], [1.771, 0.532, 9.381], [5.044, 12.178, 6.721], [12.95, 12.568, 1.624], [8.695, 2.608, 2.762], [11.462, 7.797, 7.126], [13.206, 13.434, 9.326]]}}, "structure_relaxed_by_dft": {"cubic_cell_side_angstrom": 15.096, "positions_angstrom": {"Ge": [[8.211, 5.937, 6.729], [7.485, 11.51, 7.696], [11.949, 12.586, 14.119], [3.761, 10.532, 3.387], [6.818, 10.54, 0.831], [11.573, 14.928, 2.079], [6.44, 1.883, 13.862], [13.193, 7.211, 14.572], [0.614, 3.374, 9.111], [1.814, 3.806, 3.645], [13.533, 6.027, 7.206], [1.719, 7.56, 1.784], [10.688, 11.293, 7.202], [10.102, 10.285, 14.315], [1.971, 7.096, 8.22]], "Sb": [[14.968, 0.1, 11.576], [0.379, 10.305, 5.421], [13.409, 6.182, 3.049], [0.054, 14.683, 0.417], [0.744, 12.406, 8.834], [5.988, 5.91, 9.549], [5.898, 4.108, 3.33], [4.12, 1.757, 10.571]], "Te": [[5.411, 12.549, 3.563], [8.77, 1.913, 5.551], [11.576, 10.364, 9.559], [4.103, 12.631, 10.346], [7.563, 9.183, 13.828], [2.88, 1.985, 1.968], [14.365, 8.67, 1.331], [4.864, 6.835, 11.955], [9.755, 15.036, 0.17], [7.066, 5.541, 14.503], [9.782, 0.867, 11.269], [11.827, 3.926, 7.28], [8.787, 9.702, 6.336], [12.293, 11.242, 5.078], [2.261, 3.986, 11.247], [12.529, 0.014, 13.325], [13.073, 1.978, 1.744], [1.472, 11.273, 2.316], [1.143, 12.948, 13.441], [13.97, 11.243, 12.974], [11.181, 4.648, 9.946], [14.907, 5.804, 13.149], [12.783, 3.36, 4.136], [8.896, 11.224, 2.26], [1.203, 2.134, 13.59], [5.476, 8.448, 8.269], [7.606, 10.164, 10.174], [3.464, 4.736, 8.565], [0.926, 13.066, 6.106], [5.987, 14.907, 6.968], [3.152, 9.449, 5.646], [0.561, 4.932, 1.575], [11.379, 8.233, 4.628], [8.056, 2.042, 9.428], [11.439, 5.739, 0.662], [14.848, 6.095, 9.481], [5.705, 11.12, 12.067], [12.905, 0.954, 8.063], [7.402, 0.362, 1.762], [9.817, 11.774, 11.14], [6.647, 3.46, 11.505], [12.953, 14.032, 5.403], [9.226, 6.738, 10.173], [10.273, 8.881, 1.58], [3.837, 0.555, 13.142], [3.063, 8.48, 10.454], [7.711, 14.701, 12.624], [0.175, 6.707, 5.373], [1.099, 8.637, 12.531], [15.01, 9.739, 8.207], [13.61, 3.346, 13.625], [9.238, 13.479, 7.573], [11.84, 8.616, 12.789], [6.172, 14.557, 9.92], [7.523, 6.662, 2.945], [9.594, 5.486, 4.357], [6.701, 3.697, 6.317], [5.146, 8.767, 1.955], [3.001, 8.501, 14.647], [10.355, 14.462, 4.318], [13.505, 2.461, 10.517], [3.647, 5.448, 4.56], [6.296, 7.531, 5.521], [8.85, 3.416, 14.629], [0.487, 2.386, 5.431], [4.876, 4.184, 0.486], [4.803, 1.33, 3.879], [3.018, 1.345, 6.435], [1.99, 14.073, 2.437], [5.285, 12.627, 0.615], [10.108, 6.159, 12.802], [1.869, 0.46, 9.082], [5.082, 12.304, 6.7], [13.144, 12.802, 1.477], [8.802, 2.69, 2.741], [11.542, 7.716, 7.366], [13.284, 13.621, 9.571]]}}, "run_times": ["melt and quench on a learned NEP in LAMMPS, and an anneal on PET-MAD-S 1.6, 6 runs (100 atoms): 1,085 to 1,321 s each on 4 vCPUs (AMD EPYC).", "r²SCAN+rVV10 relaxation in VASP, 6 runs (100 atoms): 584 to 5,148 s each on 16 vCPUs (AMD EPYC, Intel Xeon).", "r²SCAN response to a field in VASP, with no result, 2 runs: 140 to 162 s each on 16 vCPUs (AMD EPYC).", "r²SCAN+rVV10 elastic constants in VASP, 5 runs (100 atoms): 693 to 1,786 s each on 16 vCPUs (AMD EPYC, Intel Xeon).", "HSE06 levels in VASP, 3 runs (100 atoms): 282 to 324 s each on 16 vCPUs (AMD EPYC).", "r²SCAN optical spectrum in VASP, 3 runs (100 atoms): 753 to 1,249 s each on 16 vCPUs (AMD EPYC, Intel Xeon).", "r²SCAN response to a field in VASP (100 atoms): 10,703 s on 16 vCPUs (AMD EPYC).", "r²SCAN+rVV10 force constants in VASP (100 atoms): 614 s on 16 vCPUs (Intel Xeon)."]}